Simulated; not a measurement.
{"formula": "Ag6Zn5Al", "space_group": "Cmmm", "property": "relaxed structure and formation energy", "method": {"name": "r²SCAN", "program": "dft", "known_error": "On alloys and other crystals with few anions or none in our tests, it missed measured formation enthalpies by 0.05 eV per atom and volumes by 1.5% on average. Its competing phases and elements may have used any of our builds. Put on one zero, their energies agreed within 0.13 meV per atom in nine of ten, but about one magnetic run in fifty ended in another state."}, "notes": ["A learned potential took the relaxation's first steps, and DFT finished it. No distortion of lower symmetry was looked for, except any that an order of spins or orbitals brings, so the crystal may be unstable against one.", "The hull is built from a list of measured and predicted phases of these elements, in the same method. Most of those were relaxed by a learned potential and then loosely by DFT, which in a few left the potential's cell as it was.", "In our tests the cohesive energies of 22 transition metals missed by 0.4 eV per atom on average, and a compound carries its elements' errors in proportion.", "The states at the Fermi level are averaged over about 0.1 eV.", "A label such as Ag1 counts that element's sites, in the structure's order.", "The formation energy is relative to fcc Ag, hcp Zn and fcc Al.", "Our list of phases has no other structure of this formula, so none was compared."], "structure": {"cell": {"a": 4.415, "b": 13.247, "c": 6.389}, "sites": [["Ag", "4k", 0, 0, 0.2473], ["Ag", "8n", 0, 0.3328, 0.2505], ["Zn", "2b", 0.5, 0, 0], ["Zn", "4i", 0, 0.1673, 0], ["Zn", "4j", 0, 0.1658, 0.5], ["Al", "2c", 0.5, 0, 0.5]], "relaxed_in": "r²SCAN", "before_relaxation": {"source": "a calculated one from the Alexandria database", "space_group": "Cmmm", "cell": {"a": 4.387, "b": 13.206, "c": 6.708}, "sites": [["Ag", "4k", 0, 0, 0.2489], ["Ag", "8n", 0, 0.3337, 0.2504], ["Zn", "2b", 0.5, 0, 0], ["Zn", "4i", 0, 0.1674, 0], ["Zn", "4j", 0, 0.1668, 0.5], ["Al", "2c", 0.5, 0, 0.5]]}}, "values": {"formation_energy_eV_per_atom": -0.034, "energy_above_hull_meV_per_atom": 20, "cohesive_energy_eV_per_atom": 2.38, "band_gap_eV": 0.0, "states_at_fermi_level_per_eV_per_atom": 0.23, "unenhanced_sommerfeld_coefficient_mJ_per_K2_per_mol_of_atoms": 0.54, "density_g_per_cm3": 8.9, "volume_Å3_per_atom": 15.57, "magnetic_order": "none", "dimensions_of_bonding": 3, "is_polar": false, "nearest_neighbours_Å": {"Ag–Zn": 2.71, "Ag–Al": 2.73}, "neighbours": {"Ag1": "6 Zn (2 at 2.71, 2 at 2.72 and 2 at 2.73 Å), 2 Al at 2.73 Å and 6 Ag (4 at 3.13, 1 at 3.16 and 1 at 3.23 Å)", "Ag2": "7 Zn (1 at 2.71, 2 at 2.72 and 4 at 2.73 Å), 1 Al at 2.73 Å and 6 Ag at 3.11 to 3.20 Å", "Zn1": "8 Ag (4 at 2.71 and 4 at 2.73 Å), 4 Zn at 3.13 Å and 2 Al at 3.19 Å", "Zn2": "8 Ag (2 at 2.71, 2 at 2.72 and 4 at 2.73 Å) and 6 Zn (2 at 3.11, 2 at 3.13 and 2 at 3.19 Å)", "Zn3": "8 Ag (4 at 2.72 and 4 at 2.73 Å), 2 Al at 3.11 Å and 4 Zn (2 at 3.14 and 2 at 3.19 Å)", "Al": "8 Ag at 2.73 Å and 6 Zn (4 at 3.11 and 2 at 3.19 Å)"}, "lowest_mixture_of_other_formulas": [{"formula": "AgZn2", "space_group": "Fd-3m", "share_of_atoms": 0.45, "formation_energy_eV_per_atom": -0.048, "structure_is_by_analogy": true}, {"formula": "Ag3Al", "space_group": "R3", "share_of_atoms": 0.333, "formation_energy_eV_per_atom": -0.064, "structure_is_from": "the Materials Project"}, {"formula": "Ag6Zn7", "space_group": "R-3m", "share_of_atoms": 0.217, "formation_energy_eV_per_atom": -0.052, "structure_is_from": "Alexandria"}], "energy_above_that_mixture_meV_per_atom": 20}, "notes_on_the_results": {"notes": ["The relaxed crystal is itself among the listed phases, one from Alexandria.", "No lower state came from starting with parallel spins."]}, "run_times": {"relaxation_and_ground_state": ["The learned potential PET-MAD, first guess at the structure, which DFT may not use (12 atoms): 14 s on 4 vCPUs (AMD EPYC).", "r²SCAN single point, 5 runs (12 atoms): from 13 s (48 k-points, spin-polarised) to 29 s (480 k-points) on 4 vCPUs (AMD EPYC), summing to 1.7 min.", "r²SCAN relaxation, 2 runs (12 atoms): 15 s (192 k-points, 8 steps) and 21 s (480 k-points, 6 steps) on 16 vCPUs (AMD EPYC).", "r²SCAN single point with band energies (12 atoms, 240 k-points, bands at 214 k-points): 17 s on 16 vCPUs (AMD EPYC).", "Together these used 22 vCPU-minutes."]}}